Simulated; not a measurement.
{"step": "Ru(cymene)(chd)* → Ru(cymene)* + chd*", "covered_by": "H*, 8 in the cell, or 5.0 a nm²", "abbreviations": {"cymene": "p-cymene, C10H14", "chd": "1,3-cyclohexadiene, C6H8"}, "face": "Ru(0001)", "about": "Part of a network of reactions for the thermal atomic layer deposition of Ru on itself. The slab was cut from the crystal at rev-vdW-DF2's lattice (a = 2.711, c = 4.276 Å), and is 6.4 Å thick, with its lowest 50% of atoms held. In rev-vdW-DF2's tests of this slab with Cl, CO and an adatom, a finer k-mesh than the energies' moved an energy of adsorption by up to 0.01 eV (0.5%), a wider cell (where the site was the same) by 0.01 eV (0.6%), and more held layers by 0.07 eV (3.3%), where the percentages are of those energies' mean size.", "method": "Plane-wave PAW DFT in our DFT code. rev-vdW-DF2 made the structures and vibrations, from starts that learned potentials proposed, and r²SCAN+rVV10, optB88-vdW and RPBE are single points on those structures. optB88-vdW is close kin to rev-vdW-DF2, so their agreement shows little. RPBE has no dispersion, so it binds large fragments too weakly, to the slab and to each other. A star marks what is adsorbed. Energies are electronic, with no zero-point energy unless they say so. PET-MAD ran with D3 dispersion. The slab is Ru100, with its lowest 50 atoms held, in a cell of 1.59 nm² by 27.5 Å, with a dipole correction. Its k-mesh is 2×2 shifted for structures and 3×3 shifted for energies, which are extrapolated from a Gaussian smearing of 0.2 eV. Each energy had a search for lower electronic states. rev-vdW-DF2's also tested for a magnet, and the other methods have spin only where it found one. In a bond or a structure the slab's atoms are marked (s) and the layer's (l), and z is from the slab's highest atom under the layer alone. Atoms count as bonded within 1.22 times the sum of their covalent radii plus 0.1 Å, and hollows of different stacking aren't told apart. Wavenumbers are with the slab held still, so by the reduced mass the stretch of a bond to one of its atoms is too low, by up to about half where that atom is much the lighter. The layer is held still too, so the stretch of a heavy atom's bond to one of its light atoms can be several times too low. The layer's copies are spectators, and whatever the equation names is added to them. Every structure has that same count, which stay whole on the slab but are arranged anew, and its energy is taken against the layer alone, as its own search arranged it, which needn't be the lowest way. What is added can squeeze the spectators into the rest of a small cell, which can cost more than on a wide face at this coverage. Only a metal atom that is added, bare or in a complex, may bond to spectators, and not if one of its ligands is their like. Any other bond to one counts as another species, and so as another step. Whether such a layer would form, or last at a process's temperature, isn't tested here. Each reactant and product is at its lowest found, in a cell of its own with the whole layer. But Ru(cymene)(chd)* was sought by landing the free molecule, so a lower form may lie behind a barrier. A path may pass through such a form, and the values still count from the given one.", "the_layer_alone_in_rev-vdW-DF2": {"copies_by_their_bonds": {"H to 3 Ru": 8}}, "search": "The learned potential PET-MAD began 64 scans, tried tops in 64 further arrangements of the spectators, and refined the lowest. DFT tried 2 of its lowest paths, and a lower one may exist. Moves between sites, of the spectators too, are taken to be faster than the step.", "known_errors": ["Against 15 barriers of small molecules on Ru, Rh, Ir and NiAl, derived from measurements (three are those of functionals that match molecular beams, one of them RPBE), the mean absolute error was 0.41 eV (46% of the mean size) in rev-vdW-DF2, 0.50 (55%) in r²SCAN+rVV10, 0.35 (39%) in optB88-vdW and 0.16 (18%) in RPBE. On average rev-vdW-DF2 put the 7 from the gas 0.56 eV (77%) too low, the 5 splittings on the surface 0.29 eV (31%) too low and the 3 recombinations 0.28 eV (22%) too high. In rev-vdW-DF2, 29 differences between them of over 0.2 eV (0.87 on average) were 58% off, and 86% had the right sign. So rev-vdW-DF2 missed our pass mark (0.2 eV and 25%, with differences under 50% off and 85% right in sign). RPBE met it. Trends between faces are barely tested. No measured case had a halogen, a precursor or a large ligand, or was on Mo or a silicide.", "In all 26 whole reactions that were checked against tabulated enthalpies (of metal halides, carbonyls and RuO₄), all four methods put the way from the gaseous precursor to the film too far uphill, by a mean 1.6 to 1.9 eV a molecule (47% to 57% of the mean size). Their spread doesn't show this error, and how it's shared among the steps is unknown.", "That check is of clean faces. Among spectators only two values were checked, water's binding among O on Ru and CO's barrier to burning among O on Rh (with 0.44 of a layer, against the measured 0.5), and the mean absolute error was 0.18 eV (20% of the mean size) in rev-vdW-DF2, 0.33 (37%) in r²SCAN+rVV10, 0.18 (21%) in optB88-vdW and 0.27 (30%) in RPBE. These are too few for a pass.", "A lower arrangement may exist. A fragment that is no step's reactant has seldom had such a start.", "Of 161 random states and tops on covered faces, a search twice as long from another seed found one lower by over 0.1 eV for 29 (18%), by 1.12 eV at most, and only a higher one for 25. It found one for 1 of the 2 that had none.", "In 14 random cases with no spin in the narrower cells, VASP's r²SCAN+rVV10 gave the saddles' heights over their two ends within 0.008 eV of this program's on average (1.0% of their mean size), and 0.04 eV at worst."], "outcome": "On the lowest proposed path DFT couldn't converge this step's saddle, so the barrier is only an estimate, which may be too high or too low. The top is no stationary point: DFT relaxed it with its reacting coordinates held where PET-MAD's path was highest, and with springs on any other bond within the adsorbate that was about to part. Its distances from the slab were held too, as a first relaxation slid away from that point or was otherwise unsound. ", "in_rev-vdW-DF2": {"apart": {"Ru(cymene)(chd)*": "C to 1 Ru (×3); H to 1 Ru"}, "at_the_top": {"bonds_to_the_slab_Å": {"C28–Ru(s)": [2.19, 2.28], "H29–Ru(s)": [1.73], "C30–Ru(s)": [2.22, 2.38], "H31–Ru(s)": [1.81]}, "own_bonds_Å": {"Ru1–C6": 2.31, "C2–C6": 1.5, "Ru1–C7": 2.36, "C6–C7": 1.41, "Ru1–C9": 2.41, "C7–C9": 1.41, "Ru1–C11": 2.35, "C9–C11": 1.42, "C11–C12": 1.51, "C12–C14": 1.52, "C12–C18": 1.54, "Ru1–C22": 2.2, "C11–C22": 1.42, "Ru1–C24": 2.19, "C6–C24": 1.42, "C22–C24": 1.43, "Ru1–C26": 2.14, "Ru1–C28": 2.17, "C26–C28": 1.46, "Ru1–H29": 1.95, "C28–H29": 1.28, "Ru1–C30": 2.28, "C28–C30": 1.52, "C30–H31": 1.21, "C30–C32": 1.53, "C32–C35": 1.52, "Ru1–C38": 2.26, "C26–C38": 1.41, "C35–C38": 1.52}, "bader_charge_e": -0.0, "bader_charges_e": {"Ru1": 0.61, "C2": 0.04, "C6": -0.05, "C7": -0.09, "C9": -0.1, "C11": -0.04, "C12": 0.07, "C14": 0.02, "C18": 0.02, "C22": -0.09, "C24": -0.09, "C26": -0.1, "C28": -0.29, "C30": -0.31, "C32": 0.06, "C35": 0.06, "C38": -0.09}, "work_function_eV": {"the_layer_alone": 5.3, "with_it": 3.64}, "wavenumbers_cm-1": "28 31 41 47 58 73 77 104 116 134 157 162 172 182 190 227 235 250 262 269 303 307 326 337 369 386 415 430 437 505 510 521 534 566 598 619 649 674 719 769 794 806 817 831 862 866 872 879 901 915 925 933 944 970 992 994 1002 1017 1031 1074 1080 1100 1108 1125 1140 1142 1161 1187 1198 1199 1249 1255 1262 1275 1298 1299 1300 1330 1342 1353 1366 1368 1373 1386 1413 1419 1430 1430 1433 1436 1441 1447 1468 1484 1521 1540 1897 2682 2702 2903 2919 2926 2927 2936 2957 2986 2987 2992 2992 2996 3004 3020 3023 3045 3073 3076 3091", "to_the_nearest_spectators_Å": ["H8–H(l) 2.45", "H15–H(l) 2.79", "H36–H(l) 2.86"]}}, "notes": ["The clean face's top is no saddle.", "In RPBE the reactant lies above the free molecule at this structure, so barriers and rates from that state mean little there."], "doubts": ["The barrier to getting through the layer from the gas has no estimate here, and may be what limits this step."], "run_times": ["a search for a fragment's layers with the learned potential PET-MAD (138 atoms): 2,236 s on 16 vCPUs (AMD EPYC).", "anneals by molecular dynamics, and relaxations with a learned potential, and not DFT (108 atoms): 97 s on one shared H100.", "relaxations with a learned potential, and not DFT (108 atoms): 1 s on one shared H100.", "rev-vdW-DF2 relaxation of a slab in our DFT code, 5 runs (108 atoms): 61 to 107 s each on 16 vCPUs (AMD EPYC).", "rev-vdW-DF2 single point on a slab in our DFT code, with a search for lower electronic states, 4 runs (108 to 147 atoms): 52 to 1,501 s each on 16 vCPUs (AMD EPYC).", "a search for a fragment's poses with the learned potential PET-MAD (139 atoms): 688 s on 16 vCPUs (AMD EPYC).", "a search for a step's saddles with the learned potential PET-MAD, 2 runs (139 to 147 atoms): 7,757 to 8,136 s each on 16 vCPUs (AMD EPYC, Intel Xeon).", "a search for a fragment's poses among spectators with the learned potential PET-MAD (147 atoms): 627 s on 16 vCPUs (Intel Xeon).", "rev-vdW-DF2 search for a saddle and its ends in our DFT code, with the learned potential PET-MAD choosing the steps (147 atoms): 12,116 s on 16 vCPUs (Intel Xeon).", "r²SCAN+rVV10 single point on a slab in our DFT code, with a search for lower electronic states, 2 runs (108 to 147 atoms): 416 to 988 s each on 16 vCPUs (AMD EPYC, Intel Xeon).", "optB88-vdW single point on a slab in our DFT code, with a search for lower electronic states, 2 runs (108 to 147 atoms): 87 to 233 s each on 16 vCPUs (AMD EPYC, Intel Xeon).", "RPBE single point on a slab in our DFT code, with a search for lower electronic states, 2 runs (108 to 147 atoms): 66 to 142 s each on 16 vCPUs (AMD EPYC).", "rev-vdW-DF2 relaxation of a held top in our DFT code, with the learned potential PET-MAD choosing the steps (147 atoms): 881 s on 16 vCPUs (Intel Xeon).", "rev-vdW-DF2 force constants of an adsorbate by finite differences in our DFT code, 7 runs (147 atoms): 1,370 to 5,370 s each on 16 vCPUs (AMD EPYC, Intel Xeon)."]}